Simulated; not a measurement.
{"formula": "KNdSiS4", "space_group": "P2_1", "property": "refractive index and optical absorption", "method": {"name": "r²SCAN+rVV10 by independent particles, moved to HSE06's gap, without excitons, local fields, phonons or spin–orbit coupling", "program": "our DFT code", "known_error": "We have no test with 4f electrons held in the core, and in our tests on 54 other crystals with direct gaps over 1.2 eV, it missed the refractive index measured below the gap by 3% on average."}, "notes": ["The 4f electrons of Nd are held in the core, so every transition from or to them is missing, and the real crystal can absorb light below these onsets.", "The onsets share the error of HSE06's gap. In our tests on six semiconductors with 4f electrons in the core, HSE06's gap was narrower than the measured one, mostly an edge of absorption, by 0.35 eV on average and by up to 0.6.", "Coordinates of k are in the reciprocal axes of the conventional cell.", "The remaining notes are on the crystal's structure and ground state.", "Nd is calculated as trivalent, with its 4f electrons held in the core, so their moment and levels are left out. Its PAW file is pslibrary's, regenerated with an added f projector that was set by agreement with VASP.", "The gap in r²SCAN+rVV10 is usually too narrow, but the 4f levels that are left out, above all Pr's and Tb's, can really lie inside a wide gap, and make the real one narrower still."], "structure": {"cell": {"a": 6.492, "b": 6.613, "c": 8.55, "beta": 107.75}, "sites": [["K", "2a", 0.2238, 0, 0.4327], ["Nd", "2a", 0.2709, 0.0155, 0.9487], ["Si", "2a", 0.285, 0.4877, 0.1857], ["S", "2a", 0.0903, 0.4871, 0.3411], ["S", "2a", 0.097, 0.4501, 0.9352], ["S", "2a", 0.4817, 0.7509, 0.2188], ["S", "2a", 0.4829, 0.7507, 0.7672]], "relaxed_in": "r²SCAN+rVV10", "starting_structure": "a calculated one from the Open Quantum Materials Database"}, "values": {"refractive_index_at_long_wavelengths": 2.17, "electronic_permittivity": 4.7, "refractive_index_at_589_nm": 2.25, "refractive_index_at_589_nm_by_polarisation": {"nearly perpendicular to the ab plane": 2.21, "along b": 2.24, "at 7° from a": 2.3}, "birefringence_at_long_wavelengths": 0.072, "birefringence_at_589_nm": 0.086, "abbe_number": 20, "onset_of_direct_absorption_at_1_per_μm_eV": 3.7, "onset_above_band_gap_eV": 0.11, "onset_of_direct_absorption_at_10_per_μm_eV": 4.38, "direct_absorption_at_589_nm_per_μm": 0, "efficiency_of_an_ideal_solar_cell_0.5_μm_thick_by_direct_absorption_percent": 0.4}, "ground_state": {"method": "r²SCAN+rVV10", "program": "our DFT code", "energy_above_hull_meV_per_atom": 0, "magnetic_order_without_4f_moments": "none"}, "notes_on_the_results": {"notes": ["Every transition is moved up by 0.63 eV, which makes the least direct gap 3.67 eV, as in HSE06. The band gap in HSE06 is 3.60 eV, and without phonons nothing is absorbed between the two.", "The transition across r²SCAN+rVV10's least direct gap, at a point near k = (0.43, 0, −0.17), is weak: its Kane energy 2|p|²/m is 0.21 eV, as a mean over polarisations. The first transition at that point whose mean Kane energy is 1 eV or more lies 1.42 eV higher.", "Some polarisation reaches 1 per μm at 3.67 eV, and at 4.01 eV all of them do, a spread of 0.34 eV.", "Up to 11 eV, the mean ε₂, smoothed, has a peak of 8.1 at 7.6 eV."]}, "run_times": {"this_property": ["Our DFT code, HSE06 single point with band energies (14 atoms, 24 k-points, bands at 3 k-points): 2.1 min on 16 vCPUs (AMD EPYC).", "Our DFT code, r²SCAN+rVV10 single point with independent-particle optics, 2 runs (14 atoms, 54 k-points): 31 s (1 k-point for the optics, 39 empty bands) and 15 min (74 empty bands) on 4 vCPUs (AMD EPYC).", "Together these used 94 vCPU-minutes."]}}